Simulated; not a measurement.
{"fragment": "SiF3CH3", "formula": "SiCH3F3", "face": "NiSi(010)", "about": "Part of a network of reactions for the thermal atomic layer deposition of NiSi on itself. The slab was cut from the crystal at rev-vdW-DF2's lattice (a = 5.156, b = 3.364, c = 5.600 Å), and is 6.7 Å thick, with its lowest 40% of atoms held and Ni and Si outermost. In rev-vdW-DF2 its surface energy is 16% above that of the lowest face that was tried, (111), at chemical potentials midway between those of the film's equilibria with its two neighbouring solids. In rev-vdW-DF2's tests of this slab with Cl, CO and an adatom, a finer k-mesh than the energies' moved an energy of adsorption by up to 0.01 eV (0.9%), a wider cell (where the site was the same) by 0.05 eV (3.9%), and more held layers by 0.03 eV (2.3%), where the percentages are of those energies' mean size. Large adsorbates in the wide cell also shift the top atoms sideways, by up to 0.5 Å, which those tests don't cover. ", "method": "Plane-wave PAW DFT. rev-vdW-DF2 made the structures and vibrations, from starts that learned potentials proposed, and r²SCAN+rVV10, optB88-vdW and RPBE are single points on those structures. optB88-vdW is close kin to rev-vdW-DF2, so their agreement shows little, and RPBE has no dispersion, so it binds large fragments too weakly. A star marks what is adsorbed. Each fragment is alone in its cell on a clean face, where a film that grows is crowded and rough. Energies are electronic, with no zero-point energy unless they say so. The slab is Ni40Si40, with its lowest 32 atoms held, in a cell of 1.16 nm² by 25 Å, with a dipole correction. Its k-mesh is 2×2 shifted for structures and 3×3 shifted for energies, which are extrapolated from a Gaussian smearing of 0.2 eV. Each energy had a search for lower electronic states. rev-vdW-DF2's also tested for a magnet, and the other methods have spin only where it found one. Free molecules and solids were relaxed in rev-vdW-DF2 too, in cells and meshes of their own, and each method has one cutoff for them and the slab. Atoms count as bonded within 1.22 times the sum of their covalent radii plus 0.1 Å, and hollows of different stacking aren't told apart. Wavenumbers are with the slab held still, so by the reduced mass the stretch of a bond to one of its atoms is too low, by up to about half where that atom is much the lighter.", "search": "The learned potential PET-MAD relaxed 112 starts, which were made by bringing the free molecule down onto the face, so a form that lies behind a barrier isn't among them. It then tried 96 changes to the lowest. Another learned potential relaxed 144 more starts. DFT relaxed 5 of the proposed structures.", "known_errors": ["Against 9 binding energies of H, O and small molecules on Ru, Rh and Ir, derived from measurements, the mean absolute error was 0.33 eV (29% of the mean size) in rev-vdW-DF2, 0.49 (43%) in r²SCAN+rVV10, 0.33 (29%) in optB88-vdW and 0.29 (25%) in RPBE. In rev-vdW-DF2, all of them were too strong. RPBE's error is mostly that of NH₃ and two alkanes, which it binds too weakly or not at all. In rev-vdW-DF2, 7 differences between them of over 0.2 eV (0.61 on average) were 25% off, and 100% had the right sign. So rev-vdW-DF2 missed our pass mark (0.2 eV and 25%, with differences under 50% off and 85% right in sign). Trends between faces are barely tested. No measured case had a halogen, a precursor or a large ligand, or was on Mo or a compound.", "A random 75 early fragments were searched again, about three times as hard and from another seed. In rev-vdW-DF2 that found a state over 0.1 eV lower (3% of a mean formation energy) in 6 of them, by at most 0.8 eV. The larger ones among them had had about 50 to 65 starts on PET-MAD, where later ones have 112."], "adsorption_energy_eV": {"reaction": "SiF3CH3(g) → SiF3CH3*", "rev-vdW-DF2": -0.27, "r²SCAN+rVV10": -0.33, "optB88-vdW": -0.36, "RPBE": 0.14, "range": "0.50 eV, 182% of their mean size (0.09 eV without RPBE)", "signs": "differ, but only by RPBE's"}, "formation_energy_eV": {"reaction": "CH4(g) + SiH4(g) + 3 HF(g) → SiF3CH3* + 4 H2(g)", "rev-vdW-DF2": -4.13, "r²SCAN+rVV10": -4.45, "optB88-vdW": -4.38, "RPBE": -3.24, "range": "1.21 eV, 30% of their mean size (0.32 eV without RPBE)", "signs": "agree"}, "desorption": {"about": "Whole, by detailed balance with an ideal gas, assuming that every collision sticks with no barrier, on 15 sites a nm². It may react sooner. The adsorbate's atoms vibrate harmonically on a rigid slab, with imaginary modes and those under 50 cm⁻¹ raised to that, which understates the entropy of what is loosely bound.", "°C": [200, 300, 400], "rev-vdW-DF2_zero_point_change_on_adsorbing_eV": 0.01, "free_energy_of_adsorption_at_10_Pa_eV": {"rev-vdW-DF2": [0.86, 1.08, 1.3], "r²SCAN+rVV10": [0.79, 1.01, 1.23], "optB88-vdW": [0.77, 0.99, 1.21]}, "log10_rate_constant_per_s": {"rev-vdW-DF2": [13.0, 13.4, 13.5], "r²SCAN+rVV10": [12.3, 12.8, 13.0], "optB88-vdW": [12.1, 12.6, 12.9], "range": [0.9, 0.8, 0.6]}, "unbound_at_this_structure_or_too_weakly_bound_for_a_rate_in": ["RPBE"]}, "in_rev-vdW-DF2": {"bonded": "no bond to the slab", "bonds_to_the_slab_Å": "none, and the nearest contact is 2.81 Å", "own_bonds_Å": {"C1–H2": 1.1, "C1–H3": 1.1, "C1–H4": 1.1, "C1–Si5": 1.83, "Si5–F6": 1.59, "Si5–F7": 1.59, "Si5–F8": 1.6}, "bader_charge_e": -0.06, "bader_charges_e": {"C1": -0.78, "H2": 0.03, "H3": 0.04, "H4": 0.04, "Si5": 3.17, "F6": -0.84, "F7": -0.86, "F8": -0.87}, "work_function_eV": {"clean": 5.01, "with_it": 4.97}, "largest_move_of_a_slab_atom_Å": 0.03, "wavenumbers_cm-1": "9i 13 20 33 35 44 137 210 211 306 313 363 667 767 769 859 918 937 1259 1394 1398 2940 3013 3036", "structure_Å": "C1 0.00 0.00 3.66; H2 -0.16 0.38 2.64; H3 -0.83 -0.68 3.91; H4 -0.02 0.86 4.35; Si5 1.61 -0.87 3.77; F6 1.93 -1.35 5.25; F7 2.83 0.05 3.30; F8 1.66 -2.18 2.85"}, "run_times": ["a search for a fragment's poses with the learned potential PET-MAD (88 atoms): 986 s on 16 vCPUs (Intel Xeon).", "relaxations with a learned potential, and not DFT (88 atoms): 19 s on one shared H100.", "rev-vdW-DF2 relaxation of a slab, 6 runs (80 to 88 atoms): 40 to 439 s each on 16 vCPUs (AMD EPYC, Intel Xeon).", "rev-vdW-DF2 single point on a slab, with a search for lower electronic states, 3 runs (80 to 88 atoms): 38 to 712 s each on 16 vCPUs (Intel Xeon).", "r²SCAN+rVV10 single point on a slab, with a search for lower electronic states, 2 runs (80 to 88 atoms): 244 to 477 s each on 16 vCPUs (AMD EPYC, Intel Xeon).", "optB88-vdW single point on a slab, with a search for lower electronic states, 2 runs (80 to 88 atoms): 35 to 107 s each on 16 vCPUs (AMD EPYC, Intel Xeon).", "RPBE single point on a slab, with a search for lower electronic states, 2 runs (80 to 88 atoms): 28 to 53 s each on 16 vCPUs (AMD EPYC, Intel Xeon).", "rev-vdW-DF2 force constants of an adsorbate by finite differences in the DFT code, 2 runs (88 atoms): 623 to 666 s each on 16 vCPUs (Intel Xeon)."]}